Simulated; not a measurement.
{"formula": "NiCo2F6", "space_group": "P4_2/mnm", "property": "magnetic ordering temperature, exchange couplings and magnons", "method": {"name": "r²SCAN+U (U = 2.4 eV on Ni and 2.3 eV on Co) fit to collinear orders' energies, with a classical Monte Carlo", "program": "The DFT code and UppASD 6.0.2", "known_error": "On oxides and fluorides with a U it was mostly too low, and came within a quarter of the measured ordering temperature for 7 of 9 in our first test but only 1 of 11 in a second, where it gave 0.1 to 2 times the measured one, and it was far too high for a ferromagnetic iodide."}, "notes": ["The couplings are from the energies of collinear orders, with the relaxed crystal held. 23 runs were made, in cells of up to 36 atoms. The k-meshes have 24 to 75 points.", "The magnons are from linear spin-wave theory without anisotropy.", "The Curie–Weiss temperature is much rougher than an ordering temperature, and can have the wrong sign where couplings compete.", "A coupling's neighbours are the number of such pairs that an atom of its first site has, on average.", "With a U the couplings and magnons may still be too strong. Classical spins order too low, which can hide that in the temperature.", "The remaining notes are on the crystal's structure and ground state.", "In our tests on five chlorides and bromides, the gap in r²SCAN with a U was up to 1.5 eV too narrow. We have tested no fluoride, whose gap may be several eV too narrow.", "r²SCAN+U can choose the wrong magnetic order, or give one to a crystal that really has none."], "values": {"neel_temperature_K": 39, "mean_field_temperature_K": 55, "curie_weiss_temperature_K": -58, "model_keeps_the_order": true, "magnon_bandwidth_meV": 16, "fastest_magnon_speed_km_per_s": 3.0, "slowest_magnon_speed_km_per_s": 1.8, "mean_spins_with_what_they_induce_μB": {"Ni": 2.0, "Co": 3.0}, "chief_couplings": [{"pair": "Co–Co", "distance_Å": 3.14, "neighbours": 1, "spins": "parallel", "J_meV": -0.2}, {"pair": "Co–Co", "distance_Å": 3.67, "neighbours": 4, "spins": "opposed", "J_meV": -1.36}, {"pair": "Co–Co", "distance_Å": 5.64, "neighbours": 4, "spins": "parallel", "J_meV": -0.06}, {"pair": "Co–Co", "distance_Å": 5.77, "neighbours": 8, "spins": "opposed", "J_meV": 0.02}, {"pair": "Co–Co", "distance_Å": 6.3, "neighbours": 1, "spins": "parallel", "J_meV": -0.05}, {"pair": "Co–Co", "distance_Å": 6.62, "neighbours": 2, "spins": "parallel", "J_meV": -0.19}, {"pair": "Ni–Co", "distance_Å": 3.15, "neighbours": 2, "spins": "parallel", "J_meV": -0.04}, {"pair": "Ni–Co", "distance_Å": 3.67, "neighbours": 4, "spins": "opposed", "J_meV": -2.87}, {"pair": "Ni–Co", "distance_Å": 3.67, "neighbours": 4, "spins": "opposed", "J_meV": -1.48}, {"pair": "Ni–Co", "distance_Å": 5.64, "neighbours": 8, "spins": "parallel", "J_meV": -0.04}, {"pair": "Ni–Co", "distance_Å": 6.29, "neighbours": 2, "spins": "parallel", "J_meV": -0.04}, {"pair": "Ni–Ni", "distance_Å": 6.62, "neighbours": 2, "spins": "parallel", "J_meV": -0.32}]}, "structure": {"cell": {"a": 4.683, "c": 9.443}, "sites": [["Ni", "2a", 0, 0, 0], ["Co", "4e", 0, 0, 0.3336], ["F", "4f", 0.3018, 0.3018, 0], ["F", "8j", 0.3048, 0.3048, 0.3359]], "relaxed_in": "r²SCAN+U (U = 2.4 eV on Ni and 2.3 eV on Co)", "starting_structure": "a calculated one from the Alexandria database"}, "ground_state": {"method": "r²SCAN+U", "program": "dft", "energy_above_hull_meV_per_atom": 0, "magnetic_order": "antiferromagnetic"}, "notes_on_the_results": {"notes": ["They are fitted to E = −Σ J e·e over pairs of unit vectors, so a positive J favours parallel spins. There are 16 couplings, out to 6.6 Å, which take in those of longer bonds. Of the couplings, 3 are too small to tell from none, and taken as none. The fit misses the energies by 0.01 meV per spin, where those energies span 15 meV per spin.", "All of one atom's couplings add up to: Ni +16.3, Co +12.9 meV. In such a sum each counts as positive where it favours this order. In the model, parallel spins lie 15 meV per spin above this order, with the structure held.", "In the model this order is stable against every small turn, so no spiral, canting or other order lies lower.", "With the same couplings, quantum spins that all had one S would have mean-field and Curie–Weiss temperatures (S + 1)/S times as large as these classical ones. But the model's moments differ in size, and if the real spins do too, no such factor holds."]}, "run_times": {"this_property": ["r²SCAN+U single point, 12 runs (spin-polarised): from 11 s (18 atoms, 75 k-points) to 46 s (36 atoms, 32 k-points) on 4 vCPUs (AMD EPYC), summing to 6.1 min.", "r²SCAN+U single point, 11 runs (36 atoms, spin-polarised): from 12 s to 32 s (both of those: 36 k-points) on 16 vCPUs (AMD EPYC), summing to 3.4 min.", "UppASD, classical Heisenberg Monte Carlo temperature scan with the model's ground state and spin waves (6 spins and 82 couplings per cell, supercells of some thousands of spins): 25 s on 16 vCPUs (AMD EPYC).", "Together these used 86 vCPU-minutes."]}}